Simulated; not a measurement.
{"formula": "CsRb2Cl3", "space_group": "Immm", "property": "relaxed structure and formation energy", "method": {"name": "r²SCAN+rVV10", "program": "dft"}, "notes": ["A learned potential took the relaxation's first steps, and DFT finished it. No distortion of lower symmetry was looked for, except any that an order of spins or orbitals brings, so the crystal may be unstable against one.", "The hull is built from a list of measured and predicted phases of these elements, in the same method. Most of those were relaxed by a learned potential and then loosely by DFT, which in a few left the potential's cell as it was.", "A label such as Cl1 counts that element's sites, in the structure's order.", "The formation energy is relative to bcc Cs, bcc Rb and Cl₂ molecules.", "The gap of a halide in r²SCAN+rVV10 is typically 25 to 35% too narrow, by our tests."], "caution": "Some of these results are doubtful; see the notes after them.", "structure": {"cell": {"a": 4.7, "b": 6.697, "c": 14.202}, "sites": [["Cs", "2a", 0, 0, 0], ["Rb", "4i", 0, 0, 0.3348], ["Cl", "2d", 0.5, 0, 0.5], ["Cl", "4j", 0.5, 0, 0.1765]], "relaxed_in": "r²SCAN+rVV10", "before_relaxation": {"source": "a calculated one from the Alexandria database", "space_group": "Immm", "cell": {"a": 4.822, "b": 6.827, "c": 14.477}, "sites": [["Cs", "2a", 0, 0, 0], ["Rb", "4i", 0, 0, 0.3336], ["Cl", "2d", 0.5, 0, 0.5], ["Cl", "4j", 0.5, 0, 0.1748]]}}, "values": {"formation_energy_eV_per_atom": -2.279, "energy_above_hull_meV_per_atom": 23, "cohesive_energy_eV_per_atom": 3.34, "band_gap_eV": 5.42, "gap_is_direct": false, "least_direct_gap_eV": 5.45, "density_g_per_cm3": 3.05, "volume_Å3_per_atom": 37.25, "magnetic_order": "none", "dimensions_of_bonding": 3, "is_polar": false, "nearest_neighbours_Å": {"Rb–Cl": 3.25, "Cs–Cl": 3.35}, "neighbours": {"Cs": "6 Cl (2 at 3.35 and 4 at 3.44 Å) [CsCl₆ octahedron, angles 86 to 94°]", "Rb": "6 Cl (2 at 3.25, 2 at 3.32 and 2 at 3.35 Å) [RbCl₆ octahedron]", "Cl1": "4 Rb at 3.32 Å and 2 Cs at 3.35 Å", "Cl2": "4 Rb (2 at 3.25 and 2 at 3.35 Å) and 2 Cs at 3.44 Å"}, "lowest_mixture_of_other_formulas": [{"formula": "RbCl", "space_group": "Pm-3m", "share_of_atoms": 0.667, "formation_energy_eV_per_atom": -2.282, "structure_is_from": "the Materials Project"}, {"formula": "CsCl", "space_group": "Pm-3m", "share_of_atoms": 0.333, "formation_energy_eV_per_atom": -2.341, "structure_is_from": "the Materials Project"}], "energy_above_that_mixture_meV_per_atom": 23}, "notes_on_the_results": {"notes": ["The RbCl in the mixture lies 5 meV per atom below its usual form, which is in space group Fm-3m (COD 9009736).", "Another structure of this formula, one from OQMD in space group P-3m1, lies 4 meV per atom below the crystal, which counts as a tie, and has nearly the same volume.", "No moments survive from a start with parallel spins.", "The band gap is indirect, from the zone-boundary point k = (0.5, 0, 0.5) to Γ. The least direct gap lies at Γ. Here k is in the reciprocal axes of the conventional cell."], "on_the_method": {"known_error": "On compounds with a large volume per atom in our tests, it missed measured formation enthalpies by 0.06 eV per atom and volumes by 1.7% on average. Its competing phases and elements may have used any of our builds. Put on one zero, their energies agreed within 0.13 meV per atom in nine of ten, but about one magnetic run in fifty ended in another state."}}, "run_times": {"relaxation_and_ground_state": ["The learned potential PET-MAD, first guess at the structure, which DFT may not use (6 atoms): 8 s on 4 vCPUs (AMD EPYC).", "r²SCAN+rVV10 single point (6 atoms, 48 k-points, spin-polarised): 8 s on 4 vCPUs (Intel Xeon).", "r²SCAN+rVV10 relaxation (6 atoms, 48 k-points, 5 steps): 12 s on 4 vCPUs (Intel Xeon).", "r²SCAN+rVV10 relaxation (6 atoms, 200 k-points, 2 steps): 8 s on 16 vCPUs (Intel Xeon).", "r²SCAN+rVV10 single point with band energies, 2 runs (6 atoms, 48 k-points): 18 s (bands at 63 k-points) and 20 s (bands at 9 k-points) on 4 vCPUs (Intel Xeon).", "Together these used 6.5 vCPU-minutes."]}}